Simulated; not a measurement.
{"formula": "SiP2O7", "space_group": "P6_3/m", "property": "vacancy", "of": {"defect": "O vacancy", "site": ["O", "2c", "1/3", "2/3", 0.25], "charge": 0}, "method": {"name": "r²SCAN supercell, relaxed in a fixed cell", "program": "dft", "known_error": "In 25 pure metals the vacancy's energy was 0.3 eV from the measured one on average and up to 1.1 eV off, and O's in twelve oxides 0.8 eV and up to 1.9; no alloy or metallic compound was checked, and of magnetic compounds only two oxides, whose O vacancies were 0.3 and 0.9 eV too high."}, "notes": ["It is in a supercell of 140 atoms that repeats every 12.0 Å.", "In the compound the chemical potential of O is at most its element's, and wherever it is lower, the vacancy costs less by as much.", "Only the neutral defect was calculated, though in a crystal with a gap a charged one may cost less.", "An element's sites are numbered in the order in which the structure lists them.", "The remaining notes are on the crystal's structure and ground state.", "A real form can lie above another if it is made at high pressure or temperature. DFT can also misrank two forms, as r²SCAN puts rutile above anatase, and hcp Co above bcc.", "The gap in r²SCAN is typically 20 to 30% too narrow, by our tests."], "structure": {"cell": {"a": 4.718, "c": 12.032}, "sites": [["Si", "2b", 0, 0, 0], ["P", "4f", "1/3", "2/3", 0.12], ["O", "2c", "1/3", "2/3", 0.25], ["O", "12i", 0.0637, 0.3298, 0.086]], "relaxed_in": "r²SCAN", "starting_structure": "a measured one from the Crystallography Open Database"}, "values": {"formation_energy_with_its_atom_put_in_its_element_eV": 4.75, "the_same_with_no_atom_moved_eV": 5.73, "element_as": "O₂ molecules", "change_of_net_moment_muB": 0.0}, "ground_state": {"method": "r²SCAN", "program": "dft", "energy_above_hull_meV_per_atom": 6, "magnetic_order": "none"}, "notes_on_the_results": {"notes": ["Of the sites that DFT relaxed, the cheapest is O1.", "Relaxing moves the nearest atoms: 2 P by 0.32 Å inwards. The distances that shorten by 0.4 Å or more, to under 3.6 Å, are 1 P–P from 3.13 to 2.50 Å, 6 O–P from 3.83 to 3.32 Å and 3 O–O from 3.95 to 3.47 Å.", "The crystal's gap in r²SCAN is 6.99 eV, and the vacancy leaves 2.0 empty states in it, about 5.9 eV above the valence band. Its filled levels lie up to about 0.1 eV above the valence band, so any electrons that it frees lie there or lower.", "A learned potential (PET-OMat) gave DFT its first guesses, and found no other low minimum by pushing the atoms around this vacancy. From the undistorted crystal, DFT reached the same energy. Also relaxed: O2, 0.11 eV higher (its largest move is P's 0.26 Å and its highest filled level lies about 1.1 eV above the valence band).", "The remaining notes are on the crystal's structure and ground state.", "The crystal's relaxation began in space group P6_3 with 20 atoms in the primitive cell, and ended within 0.03 Å of the higher symmetry of space group P6_3/m.", "The crystal lies 6 meV per atom above another structure of this formula, a measured one (COD 8103663) in space group P2_1/c."]}, "run_times": {"this_property": ["The learned potential PET-OMat, relaxations of a supercell with a vacancy (139 atoms, 2 defect positions): 5.9 min on 16 vCPUs (AMD EPYC).", "r²SCAN relaxation in a fixed cell, 4 runs (2×2×2 k-mesh): from 31 s (139 atoms, 6 steps) to 1.7 min (139 atoms, 8 steps) on 16 vCPUs (AMD EPYC), summing to 4.1 min.", "r²SCAN single point, 10 runs (139 atoms): from 20 s (2×2×2 k-mesh) to 2.0 min (3×3×3 k-mesh) on 16 vCPUs, summing to 8.9 min.", "r²SCAN single point, 2 runs (20 atoms): 8 s (56 k-points) and 13 s (189 k-points) on 4 vCPUs (AMD EPYC).", "Together these used 5.1 vCPU-hours.", "Its runs, timed or not, include those on the perfect crystal, but not any shared ones behind its element's energy."]}}